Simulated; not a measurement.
{"formula": "AlNbO4", "space_group": "C2/m", "property": "point defect", "of": {"defect": "Si on Al's site"}, "method": {"name": "r²SCAN supercell at one k-point, searched from several starting structures in PBEsol, relaxed in VASP, given its energies by single points in our DFT code, corrected for its size, and set against HSE06's band edges", "program": "VASP 6.6.1 for the supercells' structures, with our DFT code for their energies, our DFT code for the band edges and the permittivity, and pydefect 0.10.1 for the correction", "known_error": "Twenty donors' levels were 0.15 eV from measured ones on average, but the seven deeper than 0.1 eV were 0.4 off and the worst 1.4; formation energies were 0.5 eV off for Schottky and Frenkel pairs, nearly all in halides, and a like calculation of neutral oxygen vacancies was 0.8 eV off. All those tests but the oxygen vacancies' had VASP's energies for the supercells, and not our DFT code's. The cells weren't relaxed again in our DFT code, which would usually change the energies only slightly. A capture's relaxation and emission peak are more sensitive to that."}, "notes": ["Charges from +1 to −1 were calculated, in a supercell of 96 atoms whose images lie 9.9 Å apart. There, at one mean-value k-point, away from Γ, VASP relaxed eight defect structures with PBEsol, and then, with r²SCAN, the best at each charge that the defect held. A relaxation stops, often at its first step in the second functional, once it is predicted to gain under 4 meV more in the first or 8 meV in the second, and that gain is counted. One that runs out of steps may have up to 50 meV left. The size correction (after Kumagai and Oba) uses a static permittivity of 9.6 to 15.5 by axis.", "Only the nearest neighbours are listed, so longer bonds may be left out. In such a compound of Nb, HSE06's gap may be too wide as well as too narrow, and the levels' depths err with it. The edges' error also passes into the formation energies of charged states, and of those with a shallow or localised carrier.", "The remaining notes are on the crystal's structure and ground state.", "In a wide-gap oxide of Ti, V, Nb, Ta, Mo or W, the gap in r²SCAN is typically 0 to 15% below the measured edge of absorption, by our tests."], "values": {"host_band_gap_eV": 5.12, "stable_charges": [1, 0], "further_charges_may_be_stable": true, "transition_levels": [{"charges": "+1/0", "above_valence_band_eV": 4.5, "below_conduction_band_eV": 0.61, "kind": "electron localised at the defect"}], "formation_energy_with_fermi_level_at_valence_band_top_eV": {"+1": -3.08, "0": 1.42}, "formation_energy_with_fermi_level_in_mid_gap_eV": -0.52, "growth_for_these_energies": {"favours_the_defect": "most", "chemical_potentials_from_elements_at_0_K_eV": {"Si": -1.48, "Al": -2.58}, "in_equilibrium_with": ["solid NbO₂ from the Materials Project", "solid SiO₂ from the Materials Project"]}, "unpaired_electrons": {"+1": 0, "0": 1}, "capture_of_a_carrier": {"charge_before": 0, "captures": "hole", "zero_phonon_line_eV": 4.5, "relaxation_energy_eV": 0.85, "mean_phonon_energy_meV": 90, "huang_rhys_factor": 9.4, "classical_barrier_to_nonradiative_capture_eV": 3.91, "emission_peak_if_radiative_eV": 3.65, "emission_width_at_300_K_eV": 0.67}}, "structure": {"cell": {"a": 12.135, "b": 3.766, "c": 6.482, "beta": 107.77}, "sites": [["Al", "4i", 0.2021, 0, 0.3235], ["Nb", "4i", 0.1047, 0, 0.7369], ["O", "4i", 0.0572, 0, 0.3624], ["O", "4i", 0.1409, 0, 0.0265], ["O", "4i", 0.2631, 0, 0.6418], ["O", "4i", 0.3575, 0, 0.2964]], "relaxed_in": "r²SCAN", "starting_structure": "a calculated one from the Materials Project"}, "ground_state": {"method": "r²SCAN", "program": "our DFT code", "energy_above_hull_meV_per_atom": 0, "magnetic_order": "none"}, "notes_on_the_results": {"notes": ["Aligned by the mean electrostatic potential, HSE06's valence-band top lies 0.76 eV below r²SCAN's, and its conduction-band bottom 0.36 eV above r²SCAN's, whose gap is 4.00 eV with the supercell's settings. Unless it is said below, a deep level stays put while those edges move, so its depth changes by that edge's shift.", "The formation energies and levels are from single points in our DFT code with r²SCAN, at the same k-point, on the structures that VASP relaxed: the perfect cell's and the defect's at a charge of +1, and also as the trapped electron distorts it. The elements' energies are our DFT code's too, as the chemical potentials are. The structures, the spins, the orbitals that decide which states count and the relaxation that follows a capture are VASP's. So are r²SCAN's own gap and band edges above, and the energy by which the perfect crystal traps a carrier, which therefore compares only roughly with the energies here.", "At the level (+1/0) the electron is localised on a single Nb (one with 6 O neighbours). Its energy is taken from the orbital that it fills, in the distorted cell with that orbital empty, since r²SCAN would spread it out, and moves with the conduction-band bottom from r²SCAN to HSE06. It isn't known whether the defect can turn negative, since no starting structure put a second electron into the first one's distortion.", "At a charge of +1, it has 6 O at 1.75 to 1.85 Å, where Al had 6 O at 1.84 to 1.97 Å. At a charge of 0 the defect has the localised electron. 71% of its orbital is on one Nb, with 7% on one O nearby. The Nb's 6 bonds to O, of 1.86 to 2.30 Å, change by between −0.01 and +0.11 Å.", "At a charge of 0 the defect can capture a hole from the valence-band top, which frees 4.50 eV. The atoms then move, by 1.4 amu^½ Å in mass-weighted distance, and give 0.85 eV to phonons, so the emission peaks at 3.65 eV. Of that relaxation, 0.29 eV is the correction for the cell's size, mostly for the ions' polarisation beyond it. The motion and its forces are only those within the cell. By the forces that set off that motion, the phonons' mean energy is 90 meV, and so the Huang–Rhys factor is 9.4. That makes the band 0.65 eV wide at half its height in the cold, and 0.67 eV at 300 K. The two states' parabolas cross 3.9 eV up, which is the classical barrier to capture without light. Any error in HSE06's gap passes into these energies. Stiff modes rule the phonons' mean energy, so the Huang–Rhys factor is a lower bound. The hole is taken from its band's edge, though by this method it first traps itself in this crystal, by 0.56 eV, which would lower the zero-phonon line by as much. In our tests in GaN, this method's emission peaks were 0.15 to 0.9 eV too low.", "By this method an electron also traps itself in the perfect crystal, by 0.38 eV, so no more than the rest of its depth binds it to the defect.", "O₂ is taken as no richer than at 1000 K and 1 bar, and all else is at 0 K. With the Fermi level less than 3.08 eV above the valence-band top its energy is below zero, so it would form until it had pushed the Fermi level back."]}, "run_times": {"this_property": ["Our DFT code, r²SCAN single point, 4 runs: from 6 s (12 atoms, 72 k-points) to 42 s (96 atoms, 1 k-point, charged cell) on 4 vCPUs, summing to 1.9 min.", "Our DFT code, HSE06 single point with band energies (12 atoms, 36 k-points, bands at 6 k-points): 28 s on 16 vCPUs (AMD EPYC).", "Our DFT code, r²SCAN single point with band energies, 2 runs (12 atoms, 128 k-points): 8 s (bands at 4 k-points) and 10 s (bands at 18 k-points) on 4 vCPUs.", "Our DFT code, r²SCAN DFPT Γ-point phonons, permittivity and Born charges with their ground state (12 atoms, 72 k-points, further k-points of its own for the field's response): 14 s on 16 vCPUs (AMD EPYC).", "pydefect, finite-size charge corrections, 16 runs: 2 to 5 s each on 4 vCPUs, summing to 46 s.", "Its runs, timed or not, include those on the perfect crystal, and any on an element, but not those behind its hull of competing phases."]}}